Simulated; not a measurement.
{"material": "amorphous Al₇₄Sr₂₆ oxide", "nominal_atomic_percent": {"Al": 31.22, "O": 57.81, "Sr": 10.97}, "how_its_cells_were_made": "The learned potential PET-MAD-S 1.6 cooled 6 melts of about 100 atoms (starting temperature 3400 to 4000 K) at 75 to 89 K/ps, with its pressure corrected to DFT's, to 45% of their starting temperature, and then to 300 K in a few ps. VASP, in r²SCAN+rVV10 without spin, then relaxed each glass's atoms and volume at 0 K. Springs kept the hot anions from pairing. So fast a quench leaves more disorder than a real glass has, and the composition may really crystallise or unmix.", "cell": "Number 2 of 6. One cell's values scatter about the glass's.", "atoms_in_the_cell": {"Al": 32, "O": 59, "Sr": 11}, "structure": {"method": "A learned potential's quench, last relaxed in r²SCAN+rVV10 by our DFT code.", "cubic_cell_side_angstrom": 10.892, "positions_angstrom": {"Al": [[2.27, 2.27, 0.85], [6.66, 5.4, 5.39], [6.92, 6.69, 8.01], [0.03, 6.35, 6.18], [5.33, 9.74, 8.4], [1.7, 5.51, 8.57], [9.6, 5.38, 9.01], [2.84, 3.37, 6.76], [9.42, 2.41, 9.77], [6.8, 9.13, 5.81], [0.29, 0.52, 2.29], [9.01, 7.31, 0.9], [3.46, 1.23, 8.84], [9.52, 8.23, 9.09], [0.73, 1.31, 7.34], [10.84, 4.68, 0.58], [8.6, 10.48, 0.44], [9.52, 5.85, 3.48], [4.3, 7.32, 9.65], [6.53, 8.71, 0.05], [10.09, 9.5, 6.24], [1.46, 7.42, 10.61], [4.52, 4.64, 3.98], [4.09, 1.1, 2.84], [6.98, 3.62, 8.17], [4.08, 3.93, 9.68], [6.73, 3.16, 3.15], [3.58, 9.32, 1.16], [2.72, 5.17, 1.32], [1.81, 10.41, 4.91], [4.1, 9.45, 4.18], [9.32, 2.89, 2.19]], "O": [[1.28, 6.29, 1.05], [8.48, 6.87, 8.78], [3.16, 5.43, 2.99], [9.96, 4.59, 2.31], [6.11, 3.78, 4.81], [10.75, 8.03, 5.68], [9.19, 8.87, 10.75], [9.46, 5.84, 0.01], [3.66, 8.56, 2.74], [6.68, 7.58, 6.54], [0.23, 7.72, 9.46], [3.46, 3.85, 5.21], [3.86, 2.1, 7.39], [6.89, 5.08, 7.16], [8.49, 3.88, 9.16], [2.78, 8.95, 5.25], [4.77, 8.3, 0.23], [5.69, 6.38, 9.21], [4.14, 0.04, 1.46], [7.24, 7.32, 0.88], [5.95, 10.29, 6.84], [6.78, 9.18, 9.27], [5.7, 4.55, 2.53], [5.75, 3.44, 9.41], [0.99, 10.24, 3.4], [0.39, 4.86, 9.54], [9.9, 5.4, 7.24], [9.78, 9.53, 7.98], [10.05, 3.01, 0.37], [1.28, 0.86, 0.86], [1.55, 3.87, 1.03], [8.33, 2.57, 3.8], [4.79, 0.23, 9.29], [2.07, 8.9, 0.4], [3.06, 4.38, 8.27], [3.34, 2.37, 10.26], [5.14, 6.13, 4.83], [7.59, 2.88, 1.49], [7.36, 2.33, 7.1], [0.49, 10.85, 6.09], [8.48, 0.93, 10.21], [3.14, 2.43, 2.38], [8.07, 5.7, 4.41], [7.0, 10.12, 1.04], [1.89, 0.62, 8.45], [9.67, 7.33, 2.5], [5.75, 1.58, 3.18], [8.44, 9.89, 5.6], [9.63, 10.79, 1.75], [3.48, 0.27, 4.32], [10.73, 2.04, 2.98], [4.16, 8.49, 8.35], [4.03, 5.02, 0.16], [2.66, 6.68, 9.54], [1.58, 6.09, 6.94], [1.21, 2.73, 6.43], [5.85, 9.26, 4.31], [0.0, 5.6, 4.57], [10.2, 1.71, 8.31]], "Sr": [[5.91, 1.39, 0.29], [6.83, 4.9, 0.3], [1.4, 3.68, 3.8], [7.83, 0.11, 3.4], [8.0, 0.25, 7.95], [0.6, 10.34, 9.98], [9.29, 3.42, 5.91], [3.69, 7.08, 6.49], [1.21, 7.72, 3.26], [5.44, 1.67, 5.75], [5.64, 7.1, 2.72]]}}, "density": {"method": "The volume that VASP's r²SCAN+rVV10 gave after the learned potential's quench.", "known_error": "It was 4% from the measured density (root mean square) in 45 oxide glasses and dense films.", "g_per_cm3": 3.56}, "thermal_conductivity": {"method": "Calculated by the harmonic theory of Allen and Feldman, in r²SCAN+rVV10 without spin, by our plane-wave PAW DFT code. That relaxed the cell's atoms again at its volume, to 0.003 eV/Å, and found its force constants by perturbation theory, at 500 eV and Γ. They were interpolated to 4×4×4 wavevectors, with the long-ranged forces of the Born charges. A mode's diffusivity sums its couplings to the others by the heat flux, and we gave that sum's delta function a Gaussian's standard deviation of 1.3 meV, which is four spacings of the lower half of the modes. The modes have Bose–Einstein statistics, and the structure is frozen at every temperature. Anharmonicity, the long free paths of sound waves, any electrons' heat and a film's interfaces are left out.", "known_error": "It usually reads low, and it failed its check on films. For about 55 bulk oxide glasses at room temperature, it gave a median 0.8 of the measured value, and 0.65 to 1.1 for eight in ten. About a quarter of those were measured as diffusivities, which we multiplied by our own heat capacities. For 19 oxide and nitride films the median was 0.8 too, but that range was 0.5 to 1.6, and it predicted the changes between one laboratory's films no better than assuming none. In–Zn and In–Ga–Zn oxides read 0.45 to 0.75, and no oxide of Hf or Zr could be checked. Other temperatures are nearly unchecked, and the cold values can be much lower still, as Si₃N₄'s was at 100 K.", "at_300_k_w_per_m_k": 1.04, "along_x_y_and_z_at_300_k_w_per_m_k": [1.13, 0.934, 1.05], "by_temperature_w_per_m_k": {"100 K": 0.457, "150 K": 0.679, "200 K": 0.839, "250 K": 0.954, "300 K": 1.04, "400 K": 1.14, "500 K": 1.2, "600 K": 1.24}}, "dielectric_response": {"method": "Perturbation theory in r²SCAN+rVV10 by our DFT code, on a shifted 2×2×2 mesh, with the ions' part from the harmonic modes at Γ. One soft mode can dominate that part in a cell.", "known_error": "These weren't themselves checked against measurements. In 356 oxide cells both constants were a median 2% above those of a method in VASP, whose static constant erred by about 25% against measured oxides. That one was 1.6 to 1.8 times too high for five of nine films with much La or Zr, and only 0.4 to 0.6 of the four highest measured constants, those of Nb₂O₅, SrTa₂O₆, LaLuO₃ and a bismuth borate.", "electronic_dielectric_constant": 2.85, "static_dielectric_constant": 10.9, "mean_born_charges_e": {"Al": 2.62, "O": -1.88, "Sr": 2.44}}, "run_times": ["r²SCAN+rVV10 relaxation, perturbation theory with a field and Allen–Feldman sums in our DFT code (102 atoms): 354 s on 16 vCPUs (AMD EPYC)."]}